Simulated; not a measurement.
{"case": "N in place of Si at the interface of CoSi₂(110) on Si(110)", "method": "The results below are calculated by density functional theory, and not measured. Each follows the name of its functional. The learned potential PET-MAD relaxed 235 starting structures. From its lowest, undistorted sites, forms found in other regions and displacements of the best, r²SCAN in our DFT code (PAW, 500 eV, Gaussian smearing of 0.1 eV) relaxed 43 to 0.02 eV/Å on a shifted 3×3 k-mesh, and gave the listed sites' values on 6×5. The slab has a dipole correction. Its two ends are held, at the distance that PET-MAD's relaxation or else the clean cell gave, unless r²SCAN's stress across it was over 0.3 GPa and so reset that. HSE06, also in our DFT code, ran on the whole cell at r²SCAN's structures. Its value is its difference from r²SCAN on 2×2, added to r²SCAN's. Taking that on 2×2 with another shift instead moves the energies and shifts that are given by up to 0.08 eV. For 1 of HSE06's sites our DFT code warned that a state with a gap or unpaired electrons might lie lower, which wasn't pursued. Band edges are the bulk crystal's in the same functional, placed in the cell by the potential at its atoms. For the lower density, only each region's lowest site, and any undistorted rival of a distorted one, were relaxed again by r²SCAN in a wider cell, with spin where they had it and values on 3×3. The meshes leave a change of under about 0.03 eV between the densities unresolved. A site has spin only where a moment is given. Nothing has spin–orbit coupling.", "check_against_measurements": "This method failed its check against measurements: r²SCAN missed 14 segregation and partition energies at silicides and germanides by 0.46 eV (root mean square), against 0.28 eV for guessing zero, though nearly all of those rest on one study each and about half weren't at equilibrium. Its shifts at the lowest site missed 22 measured changes in the effective barrier, mostly at unknown densities of dopant, by 0.26 eV, against 0.29 eV for guessing no change, and had the right sign for only 11 of the 15 that were 0.1 eV or more. No measurement tested the segregation energy from the semiconductor's interior, which site is lowest, the barriers themselves, or any value in HSE06 or at the lower density.", "numerical_checks": "In 24 cases at contacts, r²SCAN single points in VASP came within 0.08 eV of our DFT code's for one segregation energy each and any shift, and a finer k-mesh moved those by up to 0.04 eV. A longer search found no lower site for that energy but for a form of Se in Si that only a dense sheet can take. A slab thinner by a fifth moved four dopants' energies at one contact by up to 0.07 eV from the semiconductor's interior and 0.13 eV from the metal's.", "limits": "This is one ordered interface at 0 K, with one dopant atom in each cell. It has no steps, dislocations, vacancies, clusters or second phases, which can dominate a real sample, and nothing tests whether so much of the dopant would dissolve.", "interface": "Calculated figures here are r²SCAN's, unless another method is named. CoSi₂ (fluorite type, space group Fm-3m, with a = 5.32 Å before straining) is laid with its (110) face on Si(110), and its [0 0 1] direction along the semiconductor's [0 0 1]. The semiconductor has r²SCAN's own lattice, and the contact is strained to fit it, by +2.4% both along that direction and across it. That leaves it under a mean tension of 4.4 GPa, which a relaxed film lacks. That stress lowers a dopant's energy inside the contact by about 0.14 eV for each 5 Å³ that it adds, and does the opposite for one that shrinks the crystal. The Si ends in a plane of 6 Si. The next plane has 6 Si and 3 Co, and the one over it 6 Si and 3 Co. The bonds from the semiconductor to the contact, up to 1.2 times the sum of the covalent radii, are 3 Si–Si of 2.34 Å and 3 Si–Co of 2.32 Å. The slab has 29 Å of the semiconductor under 15 Å of the contact. The contact's far face is held on the strained crystal's sites, and is bare. Hydrogen closes every bond of the semiconductor's far face. The learned potential PET-MAD searched over where each crystal ends and how the two lie, with single atoms of Co and Si added or removed, and r²SCAN relaxed 7 of its lowest structures. The lowest of those was taken. Short anneals with that potential then found no lower arrangement of the same atoms. The search may have missed a lower structure, and kept only abrupt ones, so any mixing or further reaction of the two crystals is left out. The structure wasn't compared with a measured one.", "definitions": "The segregation energy is that of the cell with N on the lowest site found at the interface, less that with it on the lowest found in one side's interior, both in place of Si. It is negative where the dopant prefers the interface, which reaches from about 5.1 Å under the boundary to 3.7 Å over it. The boundary is the height at which Si, below, meets CoSi₂. The energies in sites count from that lowest site at the interface. Every cell is neutral and has one dopant, so in an interior too the dopants form a sheet. Its carriers can pass to the other side, 1 to 2 nm away, so that reference isn't a bulk crystal's at a set Fermi level. The shift is the doped cell's barrier for electrons less the clean cell's, from the electrostatic potential at the deep atoms of each side, so that it includes any band bending in the first 1 to 2 nm. The barrier for holes changes by as much the other way. A barrier lies between the Fermi level and a band edge of bulk Si, and is negative where the Fermi level is in that band. N was also tried in place of Co or as an interstitial, with DFT only where the potential put that near the lowest. Sites that replace different atoms are compared at the chemical potentials that the crystals Si and CoSi₂ set.", "warnings": ["HSE06 had a coarse k-mesh here, on which other contacts' shifts were up to about 0.1 eV off.", "In r²SCAN the fit leaves CoSi₂ under a mean tension of 4.4 GPa, which can move a misfitting dopant's energy there by tenths of an eV from a relaxed film's.", "Some of these results are doubtful; see the notes after them."], "dopant_density_in_1e14_per_cm2": 1.59, "segregation_energy_eV": {"from the interior of Si": {"r2SCAN": -0.91, "HSE06": -1.03}, "from the interior of CoSi₂": {"r2SCAN": -2.82, "HSE06": null}}, "electron_barrier_shift_eV": {"r2SCAN": 0.06, "HSE06": 0.09}, "lowest_site_at_the_interface": {"relaxed_in": "r2SCAN", "place": "the first atomic layer of Si", "sort": "in place of Si", "height_over_the_boundary_A": -0.9, "neighbours": "3 Si at 1.80 to 1.88 Å", "replaces_atom": 89, "moved_off_that_site_A": 0.8}, "partition_energy_eV": {"inside CoSi₂ less inside Si": {"r2SCAN": 1.9, "HSE06": null}}, "barriers_eV": {"r2SCAN": {"clean": {"for electrons": 0.33, "for holes": 0.45}, "doped": {"for electrons": 0.39, "for holes": 0.39}}, "HSE06": {"clean": {"for electrons": 0.45, "for holes": 0.7}, "doped": {"for electrons": 0.54, "for holes": 0.61}}}, "at_a_lower_density_in_r2SCAN": {"dopant_density_in_1e14_per_cm2": 0.8, "segregation_energy_eV": {"from the interior of Si": -0.9, "from the interior of CoSi₂": -2.6}, "electron_barrier_shift_eV": 0.03, "neighbours_at_the_interface": "3 Si at 1.80 to 1.87 Å"}, "over_all_sorts_of_site_in_r2SCAN": {"lowest_sort": {"at the interface": "as an interstitial", "inside Si": "as an interstitial", "inside CoSi₂": "in place of Co"}, "segregation_energy_eV": {"from the interior of Si": -1.81, "from the interior of CoSi₂": -1.68}, "electron_barrier_shift_eV": 0.07}, "sites": [{"relaxed_in": "r2SCAN", "place": "the interior of Si", "sort": "in place of Si", "height_over_the_boundary_A": -16.4, "neighbours": "4 Si at 1.96 to 2.18 Å", "replaces_atom": 45, "counts_as_the_interface": false, "energy_eV": {"r2SCAN": 1.14}}, {"relaxed_in": "r2SCAN", "place": "the interior of Si", "sort": "in place of Si", "height_over_the_boundary_A": -16.4, "neighbours": "3 Si at 1.83 to 1.86 Å", "replaces_atom": 45, "moved_off_that_site_A": 0.6, "moment_muB": {"r2SCAN": 1.0}, "counts_as_the_interface": false, "energy_eV": {"r2SCAN": 0.95}}, {"relaxed_in": "r2SCAN", "place": "the interior of Si", "sort": "in place of Si", "height_over_the_boundary_A": -16.4, "neighbours": "3 Si at 1.83 to 1.85 Å", "replaces_atom": 45, "moved_off_that_site_A": 0.6, "moment_muB": {"r2SCAN": 1.0}, "counts_as_the_interface": false, "energy_eV": {"r2SCAN": 0.91, "HSE06": 1.03}}, {"relaxed_in": "r2SCAN", "place": "the interior of Si", "sort": "as an interstitial", "height_over_the_boundary_A": -15.7, "neighbours": "3 Si at 1.73 to 1.77 Å", "largest_move_of_another_atom_A": 0.7, "moment_muB": {"r2SCAN": 1.0}, "counts_as_the_interface": false, "energy_eV": {"r2SCAN": 0.64}}, {"relaxed_in": "r2SCAN", "place": "the fifth atomic layer of Si", "sort": "in place of Si", "height_over_the_boundary_A": -8.7, "neighbours": "3 Si at 1.83 to 1.85 Å", "replaces_atom": 53, "moved_off_that_site_A": 0.6, "moment_muB": {"r2SCAN": 1.0}, "counts_as_the_interface": false, "energy_eV": {"r2SCAN": 0.89}}, {"relaxed_in": "r2SCAN", "place": "the third atomic layer of Si", "sort": "in place of Si", "height_over_the_boundary_A": -4.9, "neighbours": "3 Si at 1.82 to 1.84 Å", "replaces_atom": 85, "moved_off_that_site_A": 0.6, "moment_muB": {"r2SCAN": 0.9}, "counts_as_the_interface": true, "energy_eV": {"r2SCAN": 0.81, "HSE06": null}, "electron_barrier_shift_eV": {"r2SCAN": 0.0, "HSE06": null}}, {"relaxed_in": "r2SCAN", "place": "the second atomic layer of Si", "sort": "in place of Si", "height_over_the_boundary_A": -2.9, "neighbours": "4 Si at 1.96 to 2.04 Å", "replaces_atom": 88, "counts_as_the_interface": true, "energy_eV": {"r2SCAN": 0.65}, "electron_barrier_shift_eV": {"r2SCAN": -0.06}}, {"relaxed_in": "r2SCAN", "place": "the first atomic layer of Si", "sort": "in place of Si", "height_over_the_boundary_A": -1.6, "neighbours": "3 Si at 1.81 to 1.83 Å", "replaces_atom": 90, "moved_off_that_site_A": 0.8, "counts_as_the_interface": true, "energy_eV": {"r2SCAN": 0.35}, "electron_barrier_shift_eV": {"r2SCAN": 0.2}}, {"relaxed_in": "r2SCAN", "place": "the first atomic layer of Si", "sort": "in place of Si", "height_over_the_boundary_A": -1.5, "neighbours": "3 Si at 1.81 to 1.87 Å", "replaces_atom": 89, "moved_off_that_site_A": 0.6, "counts_as_the_interface": true, "energy_eV": {"r2SCAN": 0.35}, "electron_barrier_shift_eV": {"r2SCAN": 0.06}}, {"relaxed_in": "r2SCAN", "place": "the first atomic layer of Si", "sort": "in place of Si", "height_over_the_boundary_A": -0.9, "neighbours": "3 Si at 1.80 to 1.88 Å", "replaces_atom": 89, "moved_off_that_site_A": 0.8, "counts_as_the_interface": true, "energy_eV": {"r2SCAN": 0.0, "HSE06": 0.0}, "electron_barrier_shift_eV": {"r2SCAN": 0.06, "HSE06": 0.09}}, {"relaxed_in": "r2SCAN", "place": "the first atomic layer of Si", "sort": "in place of Si", "height_over_the_boundary_A": -0.9, "neighbours": "3 Si at 1.81 to 1.87 Å", "replaces_atom": 89, "moved_off_that_site_A": 0.8, "counts_as_the_interface": true, "energy_eV": {"r2SCAN": 0.05, "HSE06": 0.04}, "electron_barrier_shift_eV": {"r2SCAN": 0.06, "HSE06": 0.1}}, {"relaxed_in": "r2SCAN", "place": "the interface", "sort": "in place of Co", "height_over_the_boundary_A": -0.5, "neighbours": "3 Si at 1.71 to 1.76 Å", "replaces_atom": 92, "moved_off_that_site_A": 2.4, "counts_as_the_interface": true, "energy_eV": {"r2SCAN": -1.12}, "electron_barrier_shift_eV": {"r2SCAN": 0.1}}, {"relaxed_in": "r2SCAN", "place": "the interface", "sort": "as an interstitial", "height_over_the_boundary_A": -0.2, "neighbours": "4 Si at 1.84 to 1.91 Å", "largest_move_of_another_atom_A": 0.9, "counts_as_the_interface": true, "energy_eV": {"r2SCAN": -1.18, "HSE06": -1.31}, "electron_barrier_shift_eV": {"r2SCAN": 0.07, "HSE06": 0.08}}, {"relaxed_in": "r2SCAN", "place": "the interior of CoSi₂", "sort": "in place of Si", "height_over_the_boundary_A": 8.2, "neighbours": "4 Co at 1.90 to 1.92 Å", "replaces_atom": 134, "largest_move_of_another_atom_A": 0.6, "counts_as_the_interface": false, "energy_eV": {"r2SCAN": 2.82, "HSE06": null}}, {"relaxed_in": "r2SCAN", "place": "the interior of CoSi₂", "sort": "in place of Co", "height_over_the_boundary_A": 8.3, "neighbours": "4 Si at 1.81 to 2.11 Å", "replaces_atom": 133, "moved_off_that_site_A": 0.8, "counts_as_the_interface": false, "energy_eV": {"r2SCAN": 0.5}}, {"relaxed_in": "r2SCAN", "place": "the interior of CoSi₂", "sort": "in place of Co", "height_over_the_boundary_A": 8.3, "neighbours": "3 Si at 1.81 to 1.86 Å", "replaces_atom": 133, "moved_off_that_site_A": 0.9, "counts_as_the_interface": false, "energy_eV": {"r2SCAN": 0.58}}, {"relaxed_in": "r2SCAN", "place": "the interior of CoSi₂", "sort": "in place of Si", "height_over_the_boundary_A": 10.3, "neighbours": "4 Co at 1.90 to 1.92 Å", "replaces_atom": 138, "moved_off_that_site_A": 0.4, "largest_move_of_another_atom_A": 0.7, "counts_as_the_interface": false, "energy_eV": {"r2SCAN": 2.99}}], "change_in_an_electrons_potential_energy": {"about": "In r²SCAN, with the dopant on that lowest site: the median over the other atoms in slices of 4 Å, against the deep atoms of Si.", "height_over_the_boundary_A": [-30, -26, -21, -17, -13, -10, -6, -2, 2, 6, 10, 15], "eV": [0.0, 0.0, 0.0, 0.0, 0.01, 0.01, 0.02, 0.03, -0.01, -0.05, -0.06, -0.06]}, "why_null": ["For HSE06's segregation energy from CoSi₂: HSE06's two k-meshes disagree, giving −3.19 and −2.81 eV.", "For HSE06's partition energy: HSE06's two k-meshes disagree, giving +2.15 and +1.86 eV.", "For an energy in sites and a shift in sites: the metal took on a moment far from the dopant, which the clean cell wasn't allowed.", "For an energy in sites: HSE06's two k-meshes disagree, giving +3.19 and +2.81 eV."], "structures": {"about": "Cartesian positions in Å, both relaxed in r²SCAN. The doped one has the lowest site at the interface, and began from PET-MAD's relaxed structure. Atoms count from 1.", "cell": [[3.8496, 5.4442, 0.0], [-7.6993, 5.4442, 0.0], [0.0, 0.0, 59.6673]], "boundary_z": 37.56, "held_atoms": [1, 2, 3, 4, 13, 14, 15, 16, 25, 26, 27, 28, 37, 38, 39, 40, 41, 42, 142, 143, 144, 145, 146, 147, 160, 161, 162, 163, 164, 165, 178, 179, 180, 181, 182, 183], "clean": ["Si -1.931 8.171 7.786", "Si -3.855 4.066 7.786", "Si -3.855 5.439 9.695", "Si -1.931 6.798 9.695", "Si -1.931 8.159 11.618", "Si -3.856 4.076 11.617", "Si -3.856 5.435 13.541", "Si -1.931 6.797 13.541", "Si -1.932 8.156 15.465", "Si -3.856 4.073 15.465", "Si -3.857 5.433 17.390", "Si -1.932 6.794 17.390", "Si 1.919 2.726 7.786", "Si -3.856 9.510 7.786", "Si 3.844 5.439 9.695", "Si -5.780 6.798 9.695", "Si 1.919 2.715 11.618", "Si -3.856 9.520 11.617", "Si 3.843 5.435 13.541", "Si -5.781 6.797 13.541", "Si 1.918 2.712 15.465", "Si -3.856 9.518 15.465", "Si 3.842 5.433 17.390", "Si -5.782 6.794 17.390", "Si -1.930 2.726 7.786", "Si -0.006 4.066 7.786", "Si -0.006 5.439 9.695", "Si 1.919 6.798 9.695", "Si -1.931 2.715 11.617", "Si -0.006 4.075 11.617", "Si -0.007 5.435 13.541", "Si 1.918 6.797 13.540", "Si -1.932 2.712 15.465", "Si -0.007 4.073 15.465", "Si -0.007 5.433 17.390", "Si 1.918 6.794 17.390", "H -1.930 7.303 6.570", "H -3.856 4.933 6.570", "H -5.779 7.303 6.570", "H -3.856 10.378 6.570", "H -1.930 1.859 6.569", "H -0.006 4.934 6.570", "Si -1.933 8.154 19.315", "Si -3.857 4.071 19.314", "Si -3.858 5.431 21.239", "Si -1.933 6.792 21.240", "Si -1.933 8.152 23.165", "Si -3.858 4.069 23.162", "Si -3.859 5.429 25.087", "Si -1.934 6.790 25.090", "Si -1.934 8.149 27.016", "Si -3.859 4.066 27.010", "Si -3.859 5.426 28.933", "Si -1.934 6.787 28.943", "Si -1.935 8.147 30.871", "Si -3.859 4.063 30.853", "Si 1.917 2.710 19.315", "Si -3.857 9.515 19.314", "Si 3.841 5.431 21.239", "Si -5.782 6.792 21.240", "Si 1.916 2.708 23.165", "Si -3.858 9.513 23.162", "Si 3.841 5.429 25.087", "Si -5.783 6.790 25.090", "Si 1.915 2.705 27.016", "Si -3.859 9.511 27.010", "Si 3.840 5.426 28.933", "Si -5.784 6.787 28.943", "Si 1.915 2.703 30.871", "Si -3.859 9.507 30.853", "Si -1.933 2.710 19.315", "Si -0.008 4.071 19.314", "Si -0.008 5.431 21.239", "Si 1.917 6.792 21.240", "Si -1.933 2.708 23.165", "Si -0.008 4.069 23.162", "Si -0.009 5.429 25.087", "Si 1.916 6.790 25.090", "Si -1.934 2.705 27.016", "Si -0.009 4.066 27.010", "Si -0.010 5.426 28.933", "Si 1.915 6.787 28.943", "Si -1.935 2.703 30.871", "Si -0.010 4.063 30.853", "Si -3.861 5.427 32.769", "Si -1.935 6.786 32.802", "Si -1.937 8.145 34.738", "Si -3.861 4.051 34.671", "Si -3.864 5.401 36.583", "Si -1.937 6.866 36.732", "Si -3.852 9.702 38.624", "Co -1.927 8.334 38.517", "Si -3.853 7.217 38.647", "Co -3.852 5.763 40.330", "Si -5.778 4.417 40.329", "Si -5.775 7.059 40.430", "Co -1.929 8.495 42.187", "Si -3.858 7.157 42.209", "Si -3.851 9.812 42.200", "Si 3.839 5.427 32.769", "Si -5.785 6.786 32.802", "Si 1.913 2.701 34.737", "Si -3.861 9.495 34.671", "Si -3.865 10.845 36.583", "Si -5.787 6.866 36.732", "Si -0.002 4.258 38.624", "Co 1.922 2.890 38.517", "Si -0.003 1.773 38.647", "Co -0.002 0.319 40.330", "Si 1.921 4.417 40.329", "Si -1.925 1.615 40.430", "Co 1.920 3.050 42.187", "Si -0.008 1.713 42.209", "Si -0.002 4.367 42.200", "Si -0.011 5.427 32.769", "Si 1.914 6.786 32.802", "Si -1.937 2.701 34.737", "Si -0.012 4.051 34.671", "Si -0.015 5.401 36.582", "Si -1.938 1.421 36.732", "Si -3.852 4.258 38.624", "Co -1.927 2.890 38.517", "Si -0.003 7.217 38.647", "Co -0.002 5.763 40.330", "Si -1.928 4.417 40.329", "Si -1.926 7.059 40.430", "Co -1.929 3.050 42.187", "Si -0.008 7.157 42.209", "Si -3.851 4.367 42.200", "Co -0.007 5.763 44.041", "Si -1.934 4.454 44.033", "Si -1.929 7.079 44.030", "Co -1.931 3.039 45.856", "Si -0.009 7.176 45.861", "Si -3.854 4.348 45.863", "Co -0.009 5.762 47.708", "Si -1.936 4.451 47.682", "Si -1.931 7.069 47.681", "Co -1.935 3.035 49.510", "Si -0.013 7.189 49.512", "Si -3.857 4.328 49.501", "Co -0.012 5.755 51.332", "Si -1.937 4.436 51.332", "Si -1.937 7.074 51.332", "Co -1.938 3.033 53.167", "Si -0.013 7.158 53.167", "Si -3.863 4.352 53.167", "Co -0.007 0.319 44.040", "Si 1.915 4.454 44.033", "Si -1.929 1.635 44.030", "Co 1.919 3.039 45.857", "Si -0.008 1.732 45.861", "Si -0.005 4.348 45.863", "Co -0.009 0.318 47.708", "Si 1.913 4.451 47.682", "Si -1.931 1.625 47.681", "Co 1.914 3.035 49.510", "Si -0.013 1.745 49.512", "Si -0.007 4.328 49.501", "Co -0.012 0.311 51.332", "Si 1.913 4.436 51.332", "Si -1.937 1.630 51.332", "Co 1.912 3.033 53.167", "Si -0.013 1.714 53.167", "Si -0.013 4.352 53.167", "Co -3.856 5.763 44.041", "Si -5.784 4.454 44.033", "Si -5.779 7.079 44.030", "Co -1.931 8.483 45.856", "Si -3.858 7.176 45.861", "Si -3.855 9.793 45.863", "Co -3.858 5.762 47.708", "Si -5.786 4.451 47.682", "Si -5.780 7.069 47.681", "Co -1.935 8.480 49.510", "Si -3.863 7.190 49.512", "Si -3.857 9.772 49.501", "Co -3.862 5.755 51.332", "Si -5.787 4.436 51.332", "Si -5.787 7.074 51.332", "Co -1.938 8.477 53.167", "Si -3.863 7.158 53.167", "Si -3.863 9.796 53.167"], "doped": ["Si -1.931 8.171 8.035", "Si -3.855 4.066 8.035", "Si -3.855 5.439 9.943", "Si -1.931 6.798 9.943", "Si -1.917 8.156 11.868", "Si -3.842 4.074 11.866", "Si -3.832 5.430 13.793", "Si -1.907 6.792 13.791", "Si -1.897 8.149 15.718", "Si -3.821 4.067 15.718", "Si -3.811 5.423 17.646", "Si -1.886 6.785 17.643", "Si 1.919 2.726 8.035", "Si -3.855 9.510 8.035", "Si 3.844 5.439 9.944", "Si -5.780 6.798 9.944", "Si 1.932 2.713 11.867", "Si -3.842 9.518 11.865", "Si 3.867 5.431 13.791", "Si -5.757 6.792 13.790", "Si 1.953 2.705 15.716", "Si -3.821 9.511 15.714", "Si 3.888 5.424 17.640", "Si -5.736 6.785 17.640", "Si -1.930 2.726 8.034", "Si -0.006 4.066 8.035", "Si -0.006 5.439 9.943", "Si 1.919 6.798 9.943", "Si -1.918 2.713 11.867", "Si 0.007 4.074 11.865", "Si 0.017 5.430 13.790", "Si 1.942 6.792 13.789", "Si -1.897 2.705 15.715", "Si 0.028 4.066 15.713", "Si 0.038 5.423 17.639", "Si 1.963 6.785 17.638", "H -1.930 7.303 6.818", "H -3.856 4.933 6.818", "H -5.779 7.303 6.818", "H -3.856 10.378 6.818", "H -1.930 1.859 6.818", "H -0.006 4.934 6.818", "Si -1.876 8.142 19.571", "Si -3.801 4.060 19.573", "Si -3.790 5.416 21.504", "Si -1.865 6.779 21.497", "Si -1.855 8.135 23.426", "Si -3.779 4.054 23.434", "Si -3.768 5.409 25.370", "Si -1.843 6.773 25.354", "Si -1.833 8.129 27.286", "Si -3.758 4.051 27.310", "Si -3.744 5.403 29.261", "Si -1.817 6.768 29.218", "Si -1.808 8.133 31.147", "Si -3.728 4.053 31.225", "Si 1.974 2.698 19.566", "Si -3.800 9.504 19.563", "Si 3.909 5.417 21.488", "Si -5.714 6.778 21.490", "Si 1.996 2.690 23.415", "Si -3.779 9.497 23.410", "Si 3.930 5.411 25.332", "Si -5.693 6.770 25.339", "Si 2.018 2.681 27.263", "Si -3.758 9.489 27.251", "Si 3.948 5.407 29.166", "Si -5.671 6.761 29.189", "Si 2.041 2.671 31.111", "Si -3.737 9.477 31.071", "Si -1.876 2.698 19.564", "Si 0.049 4.059 19.562", "Si 0.059 5.416 21.487", "Si 1.984 6.778 21.487", "Si -1.856 2.691 23.412", "Si 0.069 4.051 23.407", "Si 0.079 5.408 25.330", "Si 2.003 6.770 25.332", "Si -1.839 2.685 27.256", "Si 0.090 4.039 27.245", "Si 0.099 5.396 29.163", "Si 2.018 6.762 29.170", "Si -1.822 2.672 31.094", "Si 0.104 4.025 31.070", "Si -3.711 5.396 33.216", "Si -1.796 6.811 33.103", "Si -1.787 8.104 35.121", "Si -3.628 4.074 35.254", "N -3.218 4.924 36.785", "Si -2.087 6.420 36.836", "Si -3.905 9.644 38.706", "Co -2.027 8.226 38.356", "Si -4.052 7.161 38.511", "Co -3.943 5.722 40.217", "Si -5.843 4.376 40.270", "Si -5.829 7.066 40.441", "Co -2.007 8.486 42.146", "Si -3.919 7.131 42.166", "Si -3.903 9.816 42.207", "Si 3.977 5.387 32.977", "Si -5.641 6.734 33.031", "Si 2.037 2.687 34.909", "Si -3.713 9.441 34.858", "Si -3.744 10.822 36.723", "Si -5.822 6.957 36.924", "Si -0.100 4.274 38.739", "Co 1.796 3.039 38.657", "Si -0.051 1.799 38.656", "Co -0.045 0.335 40.356", "Si 1.853 4.489 40.414", "Si -1.991 1.639 40.432", "Co 1.874 3.050 42.210", "Si -0.058 1.725 42.223", "Si -0.059 4.377 42.216", "Si 0.089 5.408 32.960", "Si 2.035 6.723 32.984", "Si -1.814 2.639 34.891", "Si 0.109 3.978 34.801", "Si 0.053 5.325 36.674", "Si -1.882 1.335 36.835", "Si -3.896 4.317 38.392", "Co -1.994 2.894 38.524", "Si -0.070 7.227 38.635", "Co -0.089 5.816 40.380", "Si -2.031 4.421 40.326", "Si -2.020 7.072 40.370", "Co -1.981 3.066 42.189", "Si -0.069 7.190 42.227", "Si -3.919 4.373 42.156", "Co -0.054 5.779 44.051", "Si -1.976 4.462 44.037", "Si -1.982 7.093 44.016", "Co -1.964 3.046 45.860", "Si -0.041 7.185 45.865", "Si -3.889 4.356 45.853", "Co -0.029 5.762 47.707", "Si -1.958 4.455 47.684", "Si -1.953 7.068 47.678", "Co -1.945 3.036 49.509", "Si -0.024 7.190 49.511", "Si -3.868 4.327 49.500", "Co -0.012 5.755 51.332", "Si -1.937 4.436 51.332", "Si -1.937 7.074 51.332", "Co -1.938 3.033 53.167", "Si -0.013 7.158 53.167", "Si -3.863 4.352 53.167", "Co -0.053 0.321 44.048", "Si 1.867 4.465 44.044", "Si -1.972 1.646 44.033", "Co 1.888 3.038 45.855", "Si -0.042 1.736 45.862", "Si -0.037 4.352 45.861", "Co -0.032 0.319 47.709", "Si 1.892 4.451 47.680", "Si -1.953 1.626 47.679", "Co 1.905 3.036 49.508", "Si -0.024 1.747 49.510", "Si -0.019 4.328 49.502", "Co -0.012 0.311 51.332", "Si 1.913 4.436 51.332", "Si -1.937 1.630 51.332", "Co 1.912 3.033 53.167", "Si -0.013 1.714 53.167", "Si -0.013 4.352 53.167", "Co -3.905 5.754 44.011", "Si -5.835 4.436 44.014", "Si -5.823 7.071 44.035", "Co -1.964 8.485 45.855", "Si -3.890 7.168 45.848", "Si -3.885 9.791 45.863", "Co -3.882 5.763 47.705", "Si -5.808 4.454 47.680", "Si -5.802 7.069 47.678", "Co -1.946 8.480 49.508", "Si -3.874 7.190 49.509", "Si -3.866 9.772 49.503", "Co -3.862 5.755 51.332", "Si -5.787 4.436 51.332", "Si -5.787 7.074 51.332", "Co -1.938 8.477 53.167", "Si -3.863 7.158 53.167", "Si -3.863 9.796 53.167"]}, "notes_on_the_results": {"warnings": ["At the interface r²SCAN puts N 1.18 eV lower as an interstitial, so the main values aren't those of its lowest site.", "Inside Si, r²SCAN puts N 0.27 eV lower as an interstitial, so the main value from there isn't counted from its lowest site.", "Inside CoSi₂, r²SCAN puts N 2.31 eV lower in place of Co, so the main value from there isn't counted from its lowest site.", "In r²SCAN the segregation energy from CoSi₂ changes by +0.22 eV at the lower density, so the main value isn't a lone dopant's."]}, "run_times": ["r²SCAN relaxation in our DFT code, 62 runs (183 to 366 atoms): 171 to 675 s each on 16 vCPUs (AMD EPYC).", "search of the dopant's sites with the learned potential PET-MAD (183 atoms): 963 s on 16 vCPUs (AMD EPYC).", "r²SCAN single point in our DFT code, 38 runs (2 to 184 atoms): 3 to 1,363 s each on 16 vCPUs (AMD EPYC).", "run in our DFT code that needed a larger machine, 5 runs (183 to 184 atoms): 743 to 916 s each on 16 vCPUs (AMD EPYC).", "r²SCAN relaxation in our DFT code, 11 runs (183 to 366 atoms): 276 to 858 s each on 32 vCPUs (AMD EPYC).", "r²SCAN single point in our DFT code, 10 runs (183 to 366 atoms): 238 to 806 s each on 32 vCPUs (AMD EPYC).", "HSE06 single point in our DFT code, 11 runs (2 to 184 atoms): 7 to 297 s each on 16 vCPUs (AMD EPYC).", "run in our DFT code that needed a larger machine, 4 runs (183 atoms): 492 to 876 s each on 32 vCPUs (AMD EPYC).", "run in our DFT code that needed a larger machine (183 atoms): 475 s on 60 vCPUs (Intel Xeon).", "HSE06 single point in our DFT code, 4 runs (183 atoms): 347 to 2,162 s each on 60 vCPUs (Intel Xeon).", "r²SCAN single point in our DFT code (366 atoms): 700 s on 60 vCPUs (Intel Xeon).", "r²SCAN band edges of a bulk crystal in our DFT code, 2 runs (2 atoms): 5 s each on 16 vCPUs (AMD EPYC).", "HSE06 single point in our DFT code, 2 runs (183 atoms): 401 to 467 s each on 32 vCPUs (AMD EPYC).", "HSE06 band edges of a bulk crystal in our DFT code (2 atoms): 7 s on 16 vCPUs (AMD EPYC)."]}